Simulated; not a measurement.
{"formula": "InTaO3", "space_group": "C2/m", "property": "spin–orbit splittings at the band edges", "method": {"name": "r²SCAN with spin–orbit coupling", "program": "dft", "known_error": "In our tests on 11 semiconductors with no atom heavier than tellurium, r²SCAN's split-off energies were typically 5% under the measured ones (in Carrier and Wei, arXiv:cond-mat/0403409), while its gaps are usually too narrow, and its spin splittings have had only one test against measurement (Sakano et al., arXiv:1205.3005)."}, "notes": ["The bands, and so the gap, were made self-consistent with spin–orbit coupling, with no atom moved.", "The crystal has an inversion, which with time reversal keeps every level twofold, so no band's spins are split.", "Coordinates of k are in the reciprocal axes of the conventional cell.", "The remaining notes are on the crystal's structure and ground state.", "The gap of an oxide of Zn, Cd, In or tetravalent Sn in r²SCAN is often half the real one."], "values": {"r²SCAN_gap_without_the_coupling_eV": 2.03, "r²SCAN_gap_with_the_coupling_eV": 2.02, "valence_top_at": "near k = (0.03, 0.25, 0.47)", "conduction_bottom_at": "near k = (0, 0.44, 0.5)", "valence_spin_splitting_meV": 0, "valence_spin_splitting_coefficient_α_eV_Å": 0, "conduction_spin_splitting_meV": 0, "conduction_spin_splitting_coefficient_α_eV_Å": 0}, "structure": {"cell": {"a": 9.548, "b": 8.367, "c": 8.643, "beta": 100.04}, "sites": [["In", "4g", 0, 0.2198, 0], ["In", "4i", 0.2623, 0, 0.7555], ["Ta", "4h", 0, 0.2975, 0.5], ["Ta", "4i", 0.233, 0, 0.3143], ["O", "4i", 0.125, 0, 0.1135], ["O", "4i", 0.3793, 0, 0.5507], ["O", "8j", 0.1166, 0.1585, 0.41], ["O", "8j", 0.132, 0.3294, 0.7024]], "relaxed_in": "r²SCAN", "starting_structure": "a calculated one from the Open Quantum Materials Database"}, "ground_state": {"method": "r²SCAN", "program": "dft", "energy_above_hull_meV_per_atom": 79, "magnetic_order": "none"}, "notes_on_the_results": {"notes": ["Without the coupling, neither edge is a threefold level that lies clear of the other bands, so no split-off energy is given."]}, "run_times": {"this_property": ["r²SCAN+SOC single point with band energies (20 atoms, 30 k-points, with a search for the band edges over many further k-points): 25 s on 16 vCPUs (AMD EPYC)."]}}